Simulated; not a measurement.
{"film": "amorphous Hf₂Si₂O₅N₂", "guest": "Mo", "method": "Plane-wave PAW DFT in our DFT code, at Γ, in fixed periodic cells with one added atom of the guest. Many starts were proposed by a learned potential, and r²SCAN found every structure here, with a cutoff of 330 eV, coarse grids and a held total spin. Energies are single points at those structures, with a free spin and the program's search for lower electronic states, in r²SCAN, r²SCAN+rVV10 and PBEsol at 570 eV, and in HSE06 and DD-PBE0 at 510 eV. (The cutoffs are smooth, and the program's warnings quote their upper ends, 10% higher.) Another method may prefer another site, spin or path than r²SCAN's. DD-PBE0 is PBE0 with 1/ε∞ of exact exchange, here 0.27. A full shell with a wide gap was tested for a magnetic state only in r²SCAN. There is no spin–orbit coupling, and no thermal or zero-point term. A cell's highest filled and lowest empty Kohn–Sham levels are given where they lie at the guest, shifted for its images, which can put them outside the gap.", "cells": "The film is modelled by 6 periodic cells, with no surface, which were chosen from 12 for a low energy, a wide gap and few dangling bonds. First the learned potential PET-MAD-S 1.6 quenched them from the melt at a median rate of about 70 K/ps, with springs to keep hot anions from pairing. r²SCAN, in an earlier build of our DFT code, then aged each by keeping whichever of over 100 local disturbances lowered it, and r²SCAN+rVV10 relaxed it to zero stress. This record uses 2 of them.", "check_against_measurements": "We found no measured energy of solution or charge level to check these against. Ten ions' bonds in silica, two silicate glasses and As₂Se₃ were a mean of 3.7% from those in X-ray absorption, and mostly too long, which missed our mark of 3%. The measured ions have compensating charges nearby, which these lack, and six are in a glass of another composition.", "known_errors": "Cells scatter by a median 0.14 eV, and in 10 trials another seed's first search moved the stablest energy by a mean of 0.15 eV (each about 6% of a typical one), and at worst by 0.65 eV. In cells four times as large, 9 energies at charge +1 moved by a mean of 0.02 eV (about 1%), 16 at +2 by 0.10 eV (2%), and 10 at higher charges by 0.25 eV (5%), and at worst by 0.53 eV. About a tenth of charged sites have a potential that is centred away from the guest, and can be further off. VASP's r²SCAN, at the same structures, differed from 21 energies of solution by a mean of 0.04 eV (1.5%). A search twice as hard found a site over 0.1 eV lower for 16 of 81 charges, and ended that much higher for 3. Real films have rarer and deeper sites, and other defects, than a few small cells do, and their density may differ.", "film_alone": {"atoms_in_a_cell": {"Hf": 20, "N": 20, "O": 50, "Si": 20}, "density_g_per_cm3": 6.31, "r²SCAN_permittivity_at_Γ_as_a_median_of_three_cells": {"static": 11.9, "optical": 3.76}, "gap_at_Γ_eV": {"r²SCAN": 3.48, "r²SCAN+rVV10": 3.44, "PBEsol": 3.03, "HSE06": 4.38, "DD-PBE0": 5.3}}, "definitions": "An energy of solution is that of moving one atom from its own crystal (bcc Mo, relaxed in each semilocal method on a dense mesh), or from the vacuum, to the lowest site found in a cell. Any electrons go to or from the middle of that method's gap. A real contact sets another Fermi level, and each eV higher adds the charge × 1 eV, so a negative energy needn't mean that the metal dissolves. A charge is the whole cell's, and needn't be the guest's oxidation state. Its images are corrected by Kumagai and Oba's scheme. Charges from 0 to +5 were tried. A learned potential relaxed over 100 starts in a cell, in its voids and its bonds, and at each charge r²SCAN relaxed the lowest few and some others. The guest replaces no atom, so a slow reaction with the film could end lower. A charge has values only if r²SCAN leaves no loose electron, hole or spin in the film in at least half of the cells, though the film's own bonds may take up or give a pair of electrons. A level under 0 or over the gap lies in a band. Two of the film's atoms count as bonded up to 0.33 Å over their covalent radii's sum, unless both are Si, Ge, B or P and they share two or more N, O or C neighbours. A bond is listed as broken or made only if their distance also changes by over 0.5 Å, and a metal's contacts with metals, Si or Ge aren't listed.", "stablest_charge_at_mid-gap": {"r²SCAN": "+2", "r²SCAN+rVV10": "+2", "PBEsol": "+2", "HSE06": "+2", "DD-PBE0": "+2"}, "its_mean_energy_of_solution_eV": {"from_its_crystal": {"r²SCAN": 2.08, "r²SCAN+rVV10": 1.91, "PBEsol": 2.49}, "from_the_free_atom": {"r²SCAN": -3.54, "r²SCAN+rVV10": -4.08, "PBEsol": -4.62, "HSE06": -3.62, "DD-PBE0": -3.68}}, "references'_moments_μB": {"the_free_atom": 6.0}, "mean_charge_levels_over_the_valence_edge_eV": {"r²SCAN": {"+5/+4": 0.16, "+4/+3": 0.56, "+3/+2": 1.5, "+2/0": 2.24}, "r²SCAN+rVV10": {"+5/+4": 0.17, "+4/+3": 0.55, "+3/+2": 1.49, "+2/0": 2.24}, "PBEsol": {"+5/+4": 0.33, "+4/+3": 0.62, "+3/+2": 1.36, "+2/0": 1.79}, "HSE06": {"+5/+4": 0.58, "+4/+3": 1.05, "+3/+2": 2.09, "+2/0": 2.94}, "DD-PBE0": {"+5/+4": 1.01, "+4/+3": 1.5, "+3/+2": 2.57, "+2/0": 3.46}}, "methods_agree_on": {"the_stablest_charge": true, "the_sign_from_its_crystal": true, "the_sign_from_the_free_atom": true}, "by_charge": {"0": {"mean_from_its_crystal_eV": {"r²SCAN": 3.09, "r²SCAN+rVV10": 2.95, "PBEsol": 3.05}, "mean_from_the_free_atom_eV": {"r²SCAN": -2.53, "r²SCAN+rVV10": -3.03, "PBEsol": -4.07, "HSE06": -2.13, "DD-PBE0": -2.06}, "r²SCAN_lowest_sites": {"cell 1": {"from_its_crystal_eV": 3.18, "film's_bonds_changed": {"broken": {"Hf–O": 2, "Si–O": 1}, "made": {"Hf–O": 3}}, "neighbours_Å": "O 2.10, O 2.12, O 2.16, N 2.19, Si 2.42", "guest's_Bader_charge_e": 1.07, "cell's_moment_μB": 2.0, "guest's_Hirshfeld_moment_μB": 1.71, "highest_filled_level": {"over_the_film's_valence_edge_eV": 1.64, "share_on_the_guest": 0.52}, "lowest_empty_level": {"over_the_film's_valence_edge_eV": 3.06, "share_on_the_guest": 0.45}, "atoms_within_3.6_Å_of_the_guest_xyz": "O 1.79 0.02 1.10; O 1.01 -1.61 -0.93; O -1.17 1.44 1.11; N -2.04 -0.22 -0.79; Si -1.08 0.30 -2.15; Hf 2.09 2.00 0.24; Hf 2.28 -1.91 0.61; Si -2.41 -1.86 -0.30; O 0.74 -2.56 1.84; O 2.48 0.51 -2.07; O -1.19 -3.04 -0.32; N -1.36 1.95 -2.41; Hf -2.86 1.83 -0.39; Hf 0.69 -1.46 -3.11; N -2.61 -1.93 1.39"}, "cell 2": {"from_its_crystal_eV": 3.0, "film's_bonds_changed": {"broken": {"Hf–N": 2, "Hf–O": 4}, "made": {"Hf–O": 3}}, "neighbours_Å": "N 2.02, O 2.12, N 2.21, O 2.23, O 2.38", "guest's_Bader_charge_e": 0.82, "cell's_moment_μB": 0, "highest_filled_level": {"over_the_film's_valence_edge_eV": 1.82, "share_on_the_guest": 0.44}, "lowest_empty_level": {"over_the_film's_valence_edge_eV": 3.0, "share_on_the_guest": 0.41}, "atoms_within_3.6_Å_of_the_guest_xyz": "N 1.60 -0.32 -1.19; O -1.40 -0.53 -1.50; N 0.58 2.10 0.35; O -1.81 -0.12 1.29; O -0.41 -2.27 0.60; Hf -1.89 1.87 0.84; Hf 2.01 1.61 -1.21; Hf -0.32 -0.61 2.82; Hf -1.22 1.27 -2.46; Si 0.84 2.17 2.06; Hf -1.46 -2.53 -1.21; N -0.72 1.89 2.71; O 0.59 2.53 -2.30; O 0.38 -2.93 -1.89"}}}, "+1": {"mean_from_its_crystal_eV": {"r²SCAN": 2.75, "r²SCAN+rVV10": 2.62, "PBEsol": 2.95}, "mean_from_the_free_atom_eV": {"r²SCAN": -2.86, "r²SCAN+rVV10": -3.37, "PBEsol": -4.17, "HSE06": -2.68, "DD-PBE0": -2.66}, "r²SCAN_lowest_sites": {"cell 1": {"from_its_crystal_eV": 2.86, "charge_correction_in_that_eV": 0.16, "film's_bonds_changed": {"broken": {"Hf–O": 1}}, "neighbours_Å": "O 2.11, O 2.18, N 2.18, O 2.28, Hf 2.72, O 2.79", "guest's_Bader_charge_e": 1.09, "cell's_moment_μB": 3.0, "guest's_Hirshfeld_moment_μB": 2.46, "highest_filled_level": {"over_the_film's_valence_edge_eV": 1.53, "share_on_the_guest": 0.5}, "atoms_within_3.6_Å_of_the_guest_xyz": "O -0.48 -1.08 -1.74; O 0.40 0.79 1.99; N 1.83 0.42 -1.12; O -1.77 -0.91 1.11; Hf 0.08 -2.68 -0.45; O -2.42 1.17 -0.73; O -0.34 2.40 -2.00; Hf -1.04 -0.43 2.95; Si 1.73 1.76 2.12; O 2.02 -2.53 -0.93; Si 3.19 1.04 -0.30; N 2.96 0.90 1.37; Hf 1.95 -1.17 -2.56; Si -1.91 2.12 -1.97; Si -2.71 -2.14 0.55; O 0.96 -3.11 1.42; Hf 1.58 1.97 -2.51"}, "cell 2": {"from_its_crystal_eV": 2.65, "charge_correction_in_that_eV": 0.1, "film's_bonds_changed": {"broken": {"Hf–N": 2, "Hf–O": 3}, "made": {"Hf–N": 1, "Hf–O": 3}}, "neighbours_Å": "N 2.01, O 2.06, N 2.17, O 2.20, O 2.42", "guest's_Bader_charge_e": 1.04, "cell's_moment_μB": 1.0, "guest's_Hirshfeld_moment_μB": 0.62, "highest_filled_level": {"over_the_film's_valence_edge_eV": 1.12, "share_on_the_guest": 0.39}, "lowest_empty_level": {"over_the_film's_valence_edge_eV": 2.09, "share_on_the_guest": 0.39}, "atoms_within_3.6_Å_of_the_guest_xyz": "N 1.62 -0.33 -1.14; O -1.36 -0.55 -1.44; N 0.60 2.05 0.37; O -1.75 -0.11 1.33; O -0.42 -2.29 0.65; Hf -1.94 1.88 0.88; Hf 2.07 1.58 -1.21; Hf -0.33 -0.72 2.84; Hf -1.22 1.24 -2.47; Si 0.85 2.20 2.09; Hf -1.47 -2.57 -1.17; N -0.70 1.87 2.70; O 0.62 2.49 -2.27; O 0.37 -2.96 -1.85"}}}, "+2": {"mean_from_its_crystal_eV": {"r²SCAN": 2.08, "r²SCAN+rVV10": 1.91, "PBEsol": 2.49}, "mean_from_the_free_atom_eV": {"r²SCAN": -3.54, "r²SCAN+rVV10": -4.08, "PBEsol": -4.62, "HSE06": -3.62, "DD-PBE0": -3.68}, "r²SCAN_lowest_sites": {"cell 1": {"from_its_crystal_eV": 2.18, "charge_correction_in_that_eV": 0.38, "film's_bonds_changed": {"broken": {"Hf–N": 1, "Si–N": 1, "Si–O": 1}, "made": {"Hf–O": 1, "Si–N": 1, "Si–O": 1}}, "neighbours_Å": "N 2.14, O 2.14, O 2.16, N 2.31", "guest's_Bader_charge_e": 1.39, "cell's_moment_μB": 4.0, "guest's_Hirshfeld_moment_μB": 3.24, "highest_filled_level": {"over_the_film's_valence_edge_eV": 1.37, "share_on_the_guest": 0.61}, "atoms_within_3.6_Å_of_the_guest_xyz": "N 0.23 -1.90 -0.96; O 0.15 1.93 0.91; O 1.75 -0.26 1.23; N -2.09 0.81 -0.56; O -2.44 -1.77 0.18; O 1.04 -0.26 -2.84; O -0.28 1.98 -2.29; Si 1.53 -1.70 2.11; Hf -1.85 2.30 1.15; Si -1.85 1.44 -2.13; O 0.06 -1.35 2.89; Si 1.07 -1.83 -2.38; Hf 1.82 1.77 1.96; Si -3.27 -0.38 -0.12; O -1.72 0.79 2.79; Hf -1.22 -3.17 -0.59"}, "cell 2": {"from_its_crystal_eV": 1.98, "charge_correction_in_that_eV": 0.44, "film's_bonds_changed": {"broken": {"Hf–O": 1, "Si–O": 1}, "made": {"Si–O": 1}}, "neighbours_Å": "O 2.07, O 2.10, O 2.13, O 2.13, N 2.20, O 2.25, Hf 2.58", "guest's_Bader_charge_e": 1.64, "cell's_moment_μB": 2.0, "guest's_Hirshfeld_moment_μB": 1.64, "highest_filled_level": {"over_the_film's_valence_edge_eV": 1.39, "share_on_the_guest": 0.44}, "atoms_within_3.6_Å_of_the_guest_xyz": "O -0.44 -0.54 1.95; O -0.96 -1.83 -0.39; O -1.94 0.87 -0.02; O 1.73 -1.02 0.72; N 1.27 1.79 0.21; O -0.06 0.69 -2.13; Hf 0.95 0.96 2.20; Hf -1.66 2.02 -1.71; Si 1.20 0.02 -2.91; Si 2.68 1.55 -0.75; Hf 0.63 -2.25 2.23; O 1.04 -1.60 -2.60; Si -3.11 0.58 1.08; Hf 0.29 -3.16 -1.38; N 2.64 0.61 -2.22; O -0.21 2.51 2.54"}}}, "+3": {"mean_from_its_crystal_eV": {"r²SCAN": 2.32, "r²SCAN+rVV10": 2.14, "PBEsol": 2.65}, "mean_from_the_free_atom_eV": {"r²SCAN": -3.29, "r²SCAN+rVV10": -3.85, "PBEsol": -4.47, "HSE06": -3.52, "DD-PBE0": -3.6}, "r²SCAN_lowest_sites": {"cell 1": {"from_its_crystal_eV": 2.65, "charge_correction_in_that_eV": 1.01, "film's_bonds_changed": {"broken": {"Hf–N": 1, "Si–N": 1, "Si–O": 1}, "made": {"Hf–O": 1, "Si–N": 1, "Si–O": 1}}, "neighbours_Å": "N 1.97, O 2.08, O 2.13, N 2.18", "guest's_Bader_charge_e": 1.76, "cell's_moment_μB": 3.0, "guest's_Hirshfeld_moment_μB": 2.54, "highest_filled_level": {"over_the_film's_valence_edge_eV": 0.12, "share_on_the_guest": 0.64}, "lowest_empty_level": {"over_the_film's_valence_edge_eV": 1.41, "share_on_the_guest": 0.58}, "atoms_within_3.6_Å_of_the_guest_xyz": "N 0.27 -1.72 -0.90; O 1.65 -0.19 1.26; O 0.15 1.90 0.95; N -1.96 0.84 -0.49; O -2.35 -1.69 0.26; O 1.11 -0.13 -2.76; O -0.21 2.08 -2.21; Si 1.52 -1.62 2.18; Si 1.14 -1.71 -2.35; Si -1.78 1.55 -2.06; Si -3.21 -0.32 -0.04; O 0.06 -1.28 2.98; Hf -1.85 2.37 1.24; Hf 1.82 1.88 2.03; Hf -1.15 -3.12 -0.48; O -1.70 0.86 2.86"}, "cell 2": {"from_its_crystal_eV": 2.0, "charge_correction_in_that_eV": 1.08, "film's_bonds_changed": {"broken": {"Hf–O": 1, "Si–O": 1}, "made": {"Si–O": 1}}, "neighbours_Å": "O 2.04, O 2.04, O 2.12, O 2.14, O 2.16, N 2.21", "guest's_Bader_charge_e": 1.91, "cell's_moment_μB": 3.0, "guest's_Hirshfeld_moment_μB": 2.23, "highest_filled_level": {"over_the_film's_valence_edge_eV": -0.03, "share_on_the_guest": 0.64}, "lowest_empty_level": {"over_the_film's_valence_edge_eV": 1.84, "share_on_the_guest": 0.37}, "atoms_within_3.6_Å_of_the_guest_xyz": "O -0.34 -0.37 1.98; O -0.92 -1.80 -0.29; O -1.92 0.89 0.04; O 1.75 -0.96 0.76; O -0.07 0.70 -2.04; N 1.26 1.79 0.33; Hf 1.04 1.06 2.35; Si 1.22 0.05 -2.82; O 1.05 -1.56 -2.50; Hf -1.68 2.08 -1.64; Si 2.69 1.56 -0.65; Hf 0.67 -2.19 2.28; Si -3.08 0.63 1.18; Hf 0.31 -3.17 -1.31; N 2.65 0.64 -2.13"}}}, "+4": {"mean_from_its_crystal_eV": {"r²SCAN": 3.5, "r²SCAN+rVV10": 3.31, "PBEsol": 3.54}, "mean_from_the_free_atom_eV": {"r²SCAN": -2.11, "r²SCAN+rVV10": -2.68, "PBEsol": -3.57, "HSE06": -2.38, "DD-PBE0": -2.45}, "r²SCAN_lowest_sites": {"cell 1": {"from_its_crystal_eV": 3.69, "charge_correction_in_that_eV": 1.62, "film's_bonds_changed": {"broken": {"Hf–O": 3, "Si–N": 1, "Si–O": 1}, "made": {"Hf–N": 1, "Hf–O": 3, "Si–N": 1, "Si–O": 1}}, "neighbours_Å": "N 1.91, O 2.05, O 2.12, N 2.13, O 2.14", "guest's_Bader_charge_e": 2.11, "cell's_moment_μB": 2.0, "guest's_Hirshfeld_moment_μB": 1.67, "highest_filled_level": {"over_the_film's_valence_edge_eV": -0.48, "share_on_the_guest": 0.59}, "lowest_empty_level": {"over_the_film's_valence_edge_eV": 0.74, "share_on_the_guest": 0.58}, "atoms_within_3.6_Å_of_the_guest_xyz": "N 0.57 -1.51 -1.03; O 1.69 -0.10 1.15; O 0.35 1.96 0.74; N -1.73 1.07 -0.63; O -1.67 -1.32 0.24; Si -2.85 -0.19 -0.17; Si 1.72 -1.50 2.11; O 0.25 -1.23 2.89; Si -1.50 1.78 -2.20; O 1.40 0.09 -2.88; O -1.44 1.00 2.69; Si 1.42 -1.47 -2.50; O 0.07 2.28 -2.32; Hf -1.65 2.58 1.10; Hf -0.04 -3.30 -0.22; Hf 2.00 2.04 1.89"}, "cell 2": {"charge_correction_in_that_eV": 1.87, "film's_bonds_changed": {"broken": {"Hf–N": 1, "Hf–O": 2}, "made": {"Hf–O": 2}}, "neighbours_Å": "N 1.90, O 1.90, O 2.10, O 2.11, N 2.17", "guest's_Bader_charge_e": 2.1, "cell's_moment_μB": 2.0, "guest's_Hirshfeld_moment_μB": 1.51, "highest_filled_level": {"over_the_film's_valence_edge_eV": -0.0, "share_on_the_guest": 0.57}, "lowest_empty_level": {"over_the_film's_valence_edge_eV": 1.39, "share_on_the_guest": 0.57}}}}, "+5": {"mean_from_its_crystal_eV": {"r²SCAN": 5.09, "r²SCAN+rVV10": 4.85, "PBEsol": 4.73}, "mean_from_the_free_atom_eV": {"r²SCAN": -0.53, "r²SCAN+rVV10": -1.13, "PBEsol": -2.39, "HSE06": -0.77, "DD-PBE0": -0.81}, "r²SCAN_lowest_sites": {"cell 1": {"from_its_crystal_eV": 5.34, "charge_correction_in_that_eV": 3.17, "film's_bonds_changed": {"broken": {"Hf–N": 3, "Hf–O": 1}, "made": {"Hf–O": 4, "Hf–N": 1}}, "neighbours_Å": "N 1.75, N 1.93, O 2.03, O 2.19, N 2.22, O 2.25", "guest's_Bader_charge_e": 2.33, "cell's_moment_μB": 1.0, "guest's_Hirshfeld_moment_μB": 0.71, "highest_filled_level": {"over_the_film's_valence_edge_eV": -0.24, "share_on_the_guest": 0.49}, "lowest_empty_level": {"over_the_film's_valence_edge_eV": 0.8, "share_on_the_guest": 0.5}, "atoms_within_3.6_Å_of_the_guest_xyz": "N 0.62 1.21 1.11; N -0.35 1.33 -1.35; O -1.94 -0.12 0.61; O 0.34 -1.69 1.35; N -0.01 -1.53 -1.60; O 2.12 -0.73 -0.22; Hf 0.23 2.98 -0.30; Hf -1.62 -1.63 1.96; Hf 1.56 -2.67 -0.24; Si -1.53 1.18 -2.58; Si -1.21 -2.77 -1.31; Si 0.26 -0.94 -3.23; Si 1.81 1.96 2.09; N -2.78 0.16 -2.16; N -1.99 -2.92 0.25"}, "cell 2": {"from_its_crystal_eV": 4.83, "charge_correction_in_that_eV": 3.05, "film's_bonds_changed": {"broken": {"Hf–N": 1, "Hf–O": 2}, "made": {"Hf–O": 3}}, "neighbours_Å": "O 1.80, N 1.88, O 1.96, N 2.10, O 2.16", "guest's_Bader_charge_e": 2.37, "cell's_moment_μB": 1.0, "guest's_Hirshfeld_moment_μB": 0.79, "highest_filled_level": {"over_the_film's_valence_edge_eV": -1.26, "share_on_the_guest": 0.55}, "lowest_empty_level": {"over_the_film's_valence_edge_eV": 0.21, "share_on_the_guest": 0.56}, "atoms_within_3.6_Å_of_the_guest_xyz": "O 0.51 -1.01 -1.41; N 0.53 1.81 -0.02; O -1.74 0.90 -0.18; N 1.78 -0.15 1.10; O -1.39 -1.29 1.03; Si 2.09 1.58 0.67; Hf -2.84 -0.80 -0.38; Si 3.21 -0.54 0.14; Hf -1.32 2.99 0.32; Si 1.74 -2.02 -2.02; O 0.38 0.39 3.36; O -2.50 -0.83 -2.32"}}}}, "doubts": ["Some of these results are doubtful; see the notes after them."], "notes_on_the_results": {"doubts": ["At charge 0, the cells' sites rank quite differently in PBEsol than in r²SCAN, so the mean there is probably too high, and its levels unsure.", "At charge +1, the cells' sites rank quite differently in PBEsol than in r²SCAN, so the mean there is probably too high, and its levels unsure."]}, "run_times": ["the guest's starting places, by geometry alone, 2 runs: 11 to 12 s each on 4 vCPUs (Intel Xeon).", "relaxations with a learned potential, and not DFT, 24 runs (111 atoms): 5 to 35 s each on one shared H100.", "relaxations at each charge, in r²SCAN at the searches' cutoff, in our DFT code, 2 runs (111 atoms): 375 to 423 s each on one H100.", "single points in r²SCAN, then r²SCAN+rVV10, then PBEsol, with the search for lower states, in our DFT code, 14 runs (110 to 111 atoms): 100 to 635 s each on 8 vCPUs (AMD EPYC, AMD EPYC 9755).", "single points in HSE06, then DD-PBE0, with the search for lower states, in our DFT code, 2 runs (110 atoms): 17 to 23 s each on one H200.", "single points in HSE06, then DD-PBE0, with the search for lower states, in our DFT code, 12 runs (111 atoms): 34 to 67 s each on one H100.", "relaxations of the film with the guest taken out, in r²SCAN at the searches' cutoff, in our DFT code, 2 runs (110 atoms): 854 to 1,073 s each on 4 vCPUs (AMD EPYC 9755).", "single points in r²SCAN, with the search for lower states, in our DFT code, 2 runs (110 atoms): 324 to 348 s each on 8 vCPUs (AMD EPYC 9755).", "the free atom in r²SCAN, in our DFT code (1 atoms): 24 s on 8 vCPUs (AMD EPYC).", "the free atom in r²SCAN+rVV10, in our DFT code (1 atoms): 32 s on 8 vCPUs (AMD EPYC).", "the free atom in PBEsol, in our DFT code (1 atoms): 15 s on 8 vCPUs (AMD EPYC).", "the free atom in HSE06, in our DFT code (1 atoms): 23 s on 8 vCPUs (AMD EPYC).", "the free atom in DD-PBE0, in our DFT code (1 atoms): 92 s on 8 vCPUs (Intel Xeon).", "the guest's own crystal, relaxed in r²SCAN, in our DFT code (1 atoms): 11 s on 8 vCPUs (AMD EPYC).", "the guest's own crystal, relaxed in r²SCAN+rVV10, in our DFT code (1 atoms): 14 s on 8 vCPUs (AMD EPYC).", "the guest's own crystal, relaxed in PBEsol, in our DFT code (1 atoms): 8 s on 8 vCPUs (AMD EPYC)."]}